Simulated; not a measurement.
{"formula": "La2NiP", "space_group": "Cmcm", "property": "Bader charges", "method": {"name": "r²SCAN+rVV10, with Bader's analysis of the density", "program": "our DFT code", "known_error": "In our tests on over 100 crystals, our DFT code's and VASP's mean charges of an element differed by 0.01 e in the median, and by about 0.3 e at most, in perchlorates, where our DFT code's match a calculation with all the electrons."}, "notes": ["Sites are numbered by element in the order of the structure's list, and are given only where an element's atoms differ by 0.05 e or more.", "A Bader charge is not an oxidation state: in a salt it's usually smaller, and in an alloy it also counts how the atoms share the space.", "Our own script averages the atoms' charges, and gives any maximum of the density on a bond between two like atoms of a non-metal or metalloid to those atoms.", "Electrons between the atoms, as in an electride, count as an atom's unless the density has a maximum there."], "values": {"mean_charges_e": {"La": 1.44, "Ni": -1.09, "P": -1.79}, "charges_of_unlike_sites_e": {"La1": 1.31, "La2": 1.58}, "mean_basin_volumes_Å3": {"La": 24.5, "Ni": 23.7, "P": 31.5}}, "structure": {"cell": {"a": 4.138, "b": 23.875, "c": 4.217}, "sites": [["La", "4c", 0, 0.0645, 0.25], ["La", "4c", 0, 0.3111, 0.25], ["Ni", "4c", 0, 0.4761, 0.25], ["P", "4c", 0, 0.1868, 0.25]], "relaxed_in": "r²SCAN+rVV10", "starting_structure": "a calculated one from the Alexandria database"}, "ground_state": {"method": "r²SCAN+rVV10", "program": "our DFT code", "energy_above_hull_meV_per_atom": 45, "magnetic_order": "none"}, "run_times": {"this_property": ["Our DFT code, r²SCAN+rVV10 single point with Bader charges (8 atoms, 480 k-points): 18 s on 16 vCPUs (AMD EPYC)."]}}